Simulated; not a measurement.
{"formula": "Si3N4", "space_group": "P6_3/m", "property": "a dopant's or impurity's charge states, levels and formation energy", "of": {"defect": "Al on Si's site"}, "series": ["Guests on Si's site in Si3N4 (P6_3/m)", "Al on Si's site in different crystals"], "results": {"r²SCAN": {"method": {"name": "r²SCAN supercell at one k-point, searched from several starting structures in PBEsol, corrected for its size, and set against HSE06's band edges, with the energies of the states that are stable or nearly so from a larger supercell of 168 atoms", "program": "VASP 6.6.1 for the supercells and the alignment of the band edges, and our DFT code for the host's permittivities, gap in HSE06 and competing phases, with our own scripts for the search, the relaxations and the size correction", "known_error": "As it's run here, 23 levels of single acceptors were 0.20 eV from measured ones on average, or 48% of their mean depth, and mostly too deep. It gave no value for 1 more, which may be the harder ones. The tests of the method as it's run here weren't blind: the calculation, and our rules for which values count, were refined after results on those cases had been seen, though nothing was fitted to them. With earlier builds and no larger supercell, a blind test missed our pass mark on 15 acceptors, whose depths were 0.20 eV from measured ones on average (75% of the mean depth), and mostly too large. Formation energies were checked only for 8 interstitial 3d metals in Si, and were 0.43 eV (16%) from measured ones on average, and mostly too low.", "formation_energies": "They are VASP's, all raised by 0.02 eV, which is our DFT code's difference from it on single points at a charge of −1, each with its own elements. That is because VASP's PAW files here are lighter."}, "values": {"host_band_gap_in_HSE06_eV": 5.77, "stable_charges": [0, -1], "transition_levels": [{"charges": "0/-1", "above_valence_band_eV": 0.87, "below_conduction_band_eV": 4.9}], "formation_energy_with_fermi_level_at_valence_band_top_eV": {"0": 2.04, "-1": 2.91}, "formation_energy_with_fermi_level_in_mid_gap_eV": 0.02, "growth_for_these_energies": {"favours_the_defect": "most", "chemical_potentials_from_elements_at_0_K_eV": {"Al": -2.23, "Si": -1.6}, "in_equilibrium_with": ["N₂ gas at 1000 K and 1 bar", "solid AlN from the Materials Project"]}, "unpaired_electrons": {"0": 1, "-1": 0}, "capture_of_a_carrier": {"charge_before": 0, "captures": "electron", "zero_phonon_line_eV": 4.89, "relaxation_energy_eV": 0.58, "mean_phonon_energy_meV": 91, "huang_rhys_factor": 6.4, "classical_barrier_to_nonradiative_capture_eV": 8.03, "emission_peak_if_radiative_eV": 4.32, "emission_width_at_300_K_eV": 0.56}}, "bader_charges": {"method": "Bader's partition of r²SCAN's density in our DFT code, on VASP's structures and spins, in units of e. They are usually much smaller than formal charges.", "by_the_cell's_charge": {"0": {"guest": 2.53, "atom_that_it_replaces": 3.22, "nearest_neighbours": [{"element": "N", "count": 4, "mean_charge": -2.32, "in_the_perfect_crystal": -2.41}]}, "−1": {"guest": 2.53, "atom_that_it_replaces": 3.22, "nearest_neighbours": [{"element": "N", "count": 4, "mean_charge": -2.42, "in_the_perfect_crystal": -2.41}]}}}, "second_code": {"method": "Our DFT code repeated the stable states in r²SCAN as single points on VASP's structures and spins, with its own PAW files and its own energies of the elements. It then searched each for a lower electronic state, with the spin free and the atoms held. The structures, the band edges, any change in a larger supercell and any hydrogen-like estimate are taken from the first calculation, so those aren't checked.", "levels_above_valence_band": {"(0/−1)": {"VASP_eV": 0.87, "dft_eV": 0.86, "difference_as_percent_of_the_gap": -0.1}}, "formation_energy_from_the_elements_in_mid_gap": {"VASP_eV": -0.62, "dft_eV": -0.6, "difference_as_percent": 3.7}, "search_by_charge": {"0": "It found no state more than 0.05 eV lower.", "−1": "It found no state more than 0.05 eV lower."}}, "g0w0": {"method": "Our DFT code ran G₀W₀ from r²SCAN, without spin–orbit coupling, on the host's own cell, with a k-mesh of 5×2×2, and on the defect's closed shells, with the supercell's 84 sites and one k-point. A closed shell's quasiparticle gives the level with the atoms held, and our own code corrects that for the cell's size, taking its charge as a point. VASP's energy of the relaxation that follows is added where an electron leaves, and subtracted where one arrives. A level that takes several electrons at once is the mean of its steps. These levels weren't converged in the cell's size or checked against measurements, and a d or f level can depend strongly on the functional from which G₀W₀ starts.", "host's_gap_eV": 6.63, "levels": {"(0/−1)": {"r²SCAN's_level_as_percent_of_HSE06's_gap": 15, "G₀W₀'s_level_above_its_valence_band_eV": 0.67, "as_percent_of_its_gap": 10, "steps": [{"from_charge": -1, "to_charge": 0, "G₀W₀'s_level_with_the_atoms_held_eV": 0.35, "r²SCAN's_relaxation_energy_eV": 0.3, "change_in_a_larger_supercell_eV": 0.01}]}}}}, "HSE06": {"method": {"name": "HSE06 supercell at one k-point, with the atoms relaxed from where r²SCAN left them after a search in PBEsol, and corrected for its size, with r²SCAN's changes of energy in a larger supercell of 168 atoms", "program": "Our DFT code, after the semilocal runs in VASP 6.6.1, with our own scripts for the search, the relaxations and the size correction", "known_error": "As it's run here, 22 levels of single acceptors were 0.12 eV from measured ones on average, or 29% of their mean depth. It gave no value for 2 more, which may be the harder ones. The tests of the method as it's run here weren't blind: the calculation, and our rules for which values count, were refined after results on those cases had been seen, though nothing was fitted to them."}, "values": {"host_band_gap_eV": 5.77, "stable_charges": [0, -1], "transition_levels": [{"charges": "0/-1", "above_valence_band_eV": 0.61, "below_conduction_band_eV": 5.16}], "capture_of_a_carrier": {"charge_before": 0, "captures": "electron", "zero_phonon_line_eV": 5.16, "relaxation_energy_eV": 0.87, "mean_phonon_energy_meV": 90, "huang_rhys_factor": 9.7, "classical_barrier_to_nonradiative_capture_eV": 5.25, "emission_peak_if_radiative_eV": 4.28, "emission_width_at_300_K_eV": 0.68}}}, "DD-RSH-CAM": {"method": {"name": "DD-RSH-CAM supercell at one k-point, with the atoms relaxed from where r²SCAN left them after a search in PBEsol, and corrected for its size, with r²SCAN's changes of energy in a larger supercell of 168 atoms", "program": "Our DFT code, after the semilocal runs in VASP 6.6.1, with our own scripts for the search, the relaxations and the size correction", "known_error": "As it's run here, 20 levels of single acceptors were 0.53 eV from measured ones on average, or 122% of their mean depth, and mostly too deep. We count that as a miss. It gave no value for 4 more, which may be the harder ones. The tests of the method as it's run here weren't blind: the calculation, and our rules for which values count, were refined after results on those cases had been seen, though nothing was fitted to them."}, "values": {"host_band_gap_eV": 6.87, "stable_charges": [0, -1], "further_charges_may_be_stable": true, "transition_levels": [{"charges": "0/-1", "above_valence_band_eV": 1.32, "below_conduction_band_eV": 5.55}], "capture_of_a_carrier": {"charge_before": 0, "captures": "electron", "zero_phonon_line_eV": 5.55, "relaxation_energy_eV": 1.03, "mean_phonon_energy_meV": 87, "huang_rhys_factor": 11.7, "classical_barrier_to_nonradiative_capture_eV": 4.99, "emission_peak_if_radiative_eV": 4.52, "emission_width_at_300_K_eV": 0.73}}}}, "agreement": "The functionals r²SCAN, HSE06 and DD-RSH-CAM agree that this defect can turn negative (an acceptor level), and that it is stable at a charge of 0 and −1. A level counts here however deep it is, and needn't dope the crystal. Further charges may be stable in DD-RSH-CAM. The one level that can be compared is (0/−1): r²SCAN, HSE06 and DD-RSH-CAM put it 15%, 11% and 19% of the way up their gaps, and differ by 8% of the gap. These results aren't independent: the hybrids start from r²SCAN's structures and spins, or from each other's, and try no other charge, and r²SCAN takes HSE06's band edges.", "formation_energy_from_the_elements_in_mid_gap": {"about": "The guest comes from its element at 0 K, and any atom that it replaces returns to its own, so no compound limits their chemical potentials. The Fermi level is in the middle of HSE06's gap, and each method has its own lowest charge there. The elements have r²SCAN's structures and magnetic orders in each method, but for weak moments and moves worth under 0.05 eV, and any change that r²SCAN found in a larger supercell is added in each. Unless it's noted otherwise, the r²SCAN and rev-vdW-DF2 values are VASP's, shifted by our DFT code's difference from it on single points in r²SCAN. The HSE06 value comes from the same code and supercells as its levels, with no dispersion forces. The rev-vdW-DF2 value comes from single points in VASP on r²SCAN's structures and spins, at each charge within 0.5 eV of the lowest in r²SCAN. HSE06's and rev-vdW-DF2's formation energies haven't been checked against measurements.", "r²SCAN": {"program": "VASP, shifted towards our DFT code", "charge": -1, "energy_eV": -0.6}, "HSE06": {"program": "our DFT code", "charge": -1, "energy_eV": -0.57, "by_charge_with_fermi_level_at_valence_band_top_eV": {"0": 1.71, "−1": 2.32}}, "rev-vdW-DF2": {"program": "VASP, shifted towards our DFT code", "charge": -1, "energy_eV": -0.58}, "agreement": {"on_the_sign": "they agree", "spread_eV": 0.03, "spread_as_percent_of_the_mean_size": 5}}, "explaining_quantities": {"about": "These are for the first supercell, and the charges that came out stable, except those whose energy is only an estimate. Each functional relaxes from the last one's structure, and stops once it's predicted to gain under 8 meV more (16 in r²SCAN, after its first step), so distances may be a few hundredths of an Å off its own minimum, or still the last one's. One k-point can split bonds that should be equal, by as much as 6% for a soft centre in a narrow gap, and so a splitting of that size doesn't show a real distortion. A guest's move off its site may be false too. Orbitals are Kohn–Sham ones at the supercell's one k-point, which misses the band edges, and count from that functional's own valence-band top with no correction for the cell's charge, so they aren't transition levels. The nearest atoms needn't all be bonded.", "host_band_edges_on_r²SCAN's_structure_with_the_mean_potentials_aligned": {"r²SCAN": {"valence_band_top_eV": 0.0, "conduction_band_bottom_eV": 4.98}, "HSE06": {"valence_band_top_eV": -0.69, "conduction_band_bottom_eV": 5.08}}, "host_static_permittivity_in_r²SCAN_principal_values": [7.8, 7.8, 7.8], "r²SCAN": {"moments_and_shares": "within VASP's atomic spheres", "nearest_atoms_of_the_replaced_atom_Å": {"N": [1.73, 1.73, 1.74, 1.74]}, "by_charge": {"0": {"nearest_atoms_Å": {"N": [1.82, 1.82, 1.82, 1.88]}, "guest_off_its_site_Å": 0.06, "largest_move_of_a_host_atom_Å": 0.11, "the_cell's_moment_μB": 1, "moment_on_the_guest_μB": -0.01, "highest_filled_orbital": {"eV": -0.25, "percent_on_the_guest": 0}, "lowest_empty_orbital": {"eV": 0.1, "percent_on_the_guest": 0}}, "-1": {"no_atom_moved_in_this_functional": true, "nearest_atoms_Å": {"N": [1.82, 1.83, 1.83, 1.83]}, "guest_off_its_site_Å": 0.03, "largest_move_of_a_host_atom_Å": 0.11, "the_cell's_moment_μB": 0, "highest_filled_orbital": {"eV": -0.05, "percent_on_the_guest": 0}, "lowest_empty_orbital": {"eV": 5.36, "percent_on_the_guest": 0}}}}, "HSE06": {"moments_and_shares": "Hirshfeld's and Voronoi's, in our DFT code", "nearest_atoms_of_the_replaced_atom_Å": {"N": [1.73, 1.73, 1.74, 1.74]}, "by_charge": {"0": {"nearest_atoms_Å": {"N": [1.81, 1.81, 1.81, 1.9]}, "guest_off_its_site_Å": 0.08, "largest_move_of_a_host_atom_Å": 0.11, "the_cell's_moment_μB": 1, "moment_on_the_guest_μB": 0.02, "highest_filled_orbital": {"eV": -0.28, "percent_on_the_guest": 0}, "lowest_empty_orbital": {"eV": 1.12, "percent_on_the_guest": 1}}, "-1": {"nearest_atoms_Å": {"N": [1.83, 1.83, 1.83, 1.83]}, "guest_off_its_site_Å": 0.03, "largest_move_of_a_host_atom_Å": 0.11, "the_cell's_moment_μB": 0, "highest_filled_orbital": {"eV": -0.09, "percent_on_the_guest": 1}, "lowest_empty_orbital": {"eV": 6.17, "percent_on_the_guest": 0}}}}, "DD-RSH-CAM": {"moments_and_shares": "Hirshfeld's and Voronoi's, in our DFT code", "nearest_atoms_of_the_replaced_atom_Å": {"N": [1.73, 1.74, 1.74, 1.74]}, "by_charge": {"+1": {"is_settled": false, "nearest_atoms_Å": {"N": [1.8, 1.8, 1.81, 1.93]}, "guest_off_its_site_Å": 0.11, "largest_move_of_a_host_atom_Å": 0.12, "the_cell's_moment_μB": 0, "highest_filled_orbital": {"eV": -0.3, "percent_on_the_guest": 0}, "lowest_empty_orbital": {"eV": 1.95, "percent_on_the_guest": 0}}, "0": {"nearest_atoms_Å": {"N": [1.81, 1.81, 1.81, 1.92]}, "guest_off_its_site_Å": 0.1, "largest_move_of_a_host_atom_Å": 0.11, "the_cell's_moment_μB": 1, "moment_on_the_guest_μB": 0.02, "highest_filled_orbital": {"eV": -0.3, "percent_on_the_guest": 0}, "lowest_empty_orbital": {"eV": 2.64, "percent_on_the_guest": 2}}, "-1": {"nearest_atoms_Å": {"N": [1.83, 1.83, 1.83, 1.83]}, "guest_off_its_site_Å": 0.02, "largest_move_of_a_host_atom_Å": 0.11, "the_cell's_moment_μB": 0, "highest_filled_orbital": {"eV": -0.09, "percent_on_the_guest": 1}, "lowest_empty_orbital": {"eV": 7.28, "percent_on_the_guest": 0}}}}}, "structure": {"host": {"relaxed_in": "r²SCAN", "relaxed_by": "our DFT code", "cell": {"a": 7.606, "c": 2.906}, "sites": [["Si", "6h", 0.1754, 0.406, 0.25], ["N", "2c", "1/3", "2/3", 0.25], ["N", "6h", 0.3303, 0.2991, 0.25]], "starting_structure": "a measured one from the Crystallography Open Database"}, "defect_in_r²SCAN": {"supercell_vectors_Å": [[3.803, -6.587, 5.812], [-7.606, 0.0, 5.812], [-3.803, -6.587, -5.812]], "the_16_nearest_atoms_from_the_guest_by_charge_Å": {"0": [["N", 1.68, -0.68, 0.0], ["N", -0.84, -0.47, 1.54], ["N", -0.85, -0.46, -1.54], ["N", 0.24, 1.87, 0.0], ["Si", 0.01, 0.03, -2.9], ["Si", 0.01, 0.02, 2.9], ["Si", -2.2, -1.47, -1.47], ["Si", -2.2, -1.47, 1.47], ["Si", 2.46, -1.11, -1.44], ["Si", 2.46, -1.1, 1.44], ["Si", -1.19, 2.86, 0.0], ["Si", 1.87, 2.5, 0.0], ["N", -2.56, 1.79, 0.0], ["N", -2.18, -2.41, 0.0], ["N", 0.22, 1.76, 2.84], ["N", 0.23, 1.77, -2.83]], "-1": [["N", 0.25, 1.8, 0.0], ["N", 1.67, -0.73, 0.0], ["N", -0.83, -0.52, 1.54], ["N", -0.84, -0.51, -1.54], ["Si", 0.02, -0.01, -2.91], ["Si", 0.02, -0.02, 2.91], ["Si", -1.13, 2.77, 0.0], ["Si", 1.82, 2.41, 0.0], ["Si", -2.19, -1.52, 1.47], ["Si", -2.19, -1.52, -1.47], ["Si", 2.46, -1.16, 1.44], ["Si", 2.46, -1.16, -1.45], ["N", -2.54, 1.74, 0.0], ["N", -2.17, -2.47, 0.0], ["N", 0.24, 1.71, -2.91], ["N", 0.23, 1.7, 2.92]]}}}, "notes": {"on all the methods": ["Charges from +1 to −1 were calculated, in a supercell of 84 atoms whose images lie 9.6 Å apart. There, at one mean-value k-point, away from Γ, VASP relaxed 21 defect structures with PBEsol, and then, with r²SCAN, the best at each charge that the defect held. A relaxation stops, often at its first step in the second functional, once it is predicted to gain under 4 meV more in the first or 8 meV in the second (16 after its first step), and that gain is counted. One that runs out of steps may have up to 50 meV left. The size correction (after Kumagai and Oba) uses a static permittivity of 7.7 to 7.8 by axis. Of the structures in PBEsol, 8 began from random distortions, at charges of 0 and −1. Where PBEsol left other forms near the best there, the lowest few were relaxed in r²SCAN too. That stage found no clearly lower state that is counted.", "Only the nearest neighbours are listed, so longer bonds may be left out.", "Every value leaves out spin–orbit coupling, which in r²SCAN hardly changes the host's gap.", "The host was relaxed with its symmetry kept. On a coarser k-mesh that both codes took, VASP's gap with the supercell's PAW files differs from our DFT code's in HSE06 by −0.003 eV (−0.1%), and in DD-RSH-CAM by +0.005 eV (+0.1%).", "DD-RSH-CAM's share of exact exchange comes from the electronic permittivity in r²SCAN, and wasn't made self-consistent. Fitted to the screening in the random-phase approximation on r²SCAN's bands, its inverse range is 1.46 Å⁻¹.", "The search can still miss a lower structure. In 91 settled defects of a random sample, twelve further random starting structures at each charge that they held lowered the least energy at some Fermi level by over 0.1 eV in 11, in r²SCAN's first supercell. The median of those falls was 0.4 eV (17% of the gap), and the largest 1.9 eV. Counting unstable charges too, 27 of 424 states fell by over 0.1 eV. This record's values include no such further random structures.", "To scale any error here, 0.1 eV is 1.7% of this crystal's gap in HSE06. The tests and other runs of ours that the methods' notes cite mostly used earlier builds of the programs."], "on r²SCAN": ["Aligned by the mean electrostatic potential, HSE06's valence-band top lies 0.69 eV below r²SCAN's, and its conduction-band bottom 0.10 eV above r²SCAN's, whose gap is 4.98 eV with the supercell's settings. Unless it is said below, a deep level stays put while those edges move, so its depth changes by that edge's shift.", "With r²SCAN, VASP also relaxed the states that are stable or nearly so in a larger supercell, of 168 atoms whose images lie 13.2 Å apart, and corrected them likewise. That changed their energies by −0.02 eV at 0, +0.01 eV at 0 with the hole trapped and −0.01 eV at −1. The results include those changes, while the structures and the relaxation that follows a capture are the first cell's. Any other charge takes the change of the nearest one that was repeated without a trapped carrier. Counting from the valence-band top, the first cell alone gave (0/−1) at 0.86 eV.", "At a charge of −1, it has 4 N at 1.83 Å, where Si had 4 N at 1.73 Å. At a charge of 0, with one unpaired electron and 46% of the atoms' spin on one N, it has 4 N at 1.82 to 1.88 Å, where Si had 4 N at 1.73 Å.", "At a charge of 0 the defect can capture an electron from the conduction-band bottom, which frees 4.89 eV. The atoms then move, by 0.8 amu^½ Å in mass-weighted distance, and give 0.58 eV to phonons, so the emission peaks at 4.32 eV. Of that relaxation, 0.21 eV is the correction for the cell's size, mostly for the ions' polarisation beyond it. The motion and its forces are only those within the cell. By the forces that set off that motion, the phonons' mean energy is 91 meV, and so the Huang–Rhys factor is 6.4. That makes the band 0.54 eV wide at half its height in the cold, and 0.56 eV at 300 K. The two states' parabolas cross 8.0 eV up, which is the classical barrier to capture without light. Any error in HSE06's gap passes into these energies. Stiff modes rule the phonons' mean energy, so the Huang–Rhys factor is a lower bound. The electron is taken from its band's edge, though by this method it first traps itself in this crystal, by perhaps 0.28 eV, which would lower the zero-phonon line by as much. In our tests of an earlier version of this method in GaN, emission peaks were 0.15 to 0.9 eV too low, or 4 to 26% of its gap.", "With the Fermi level at the valence-band top, the formation energy is 3.26 eV at a charge of +1. By these runs that charge is never stable, and in a larger cell the defect may not keep it.", "N₂ is taken as no richer than at 1000 K and 1 bar, and all else is at 0 K. With the Fermi level less than 2.86 eV below the conduction-band bottom its energy is below zero, so it would form until it had pushed the Fermi level back.", "HSE06 often makes so wide a gap too narrow, by a few tenths of an eV or, in the widest, by over 2 eV, so levels may lie further from one edge or both than is given, and one just inside the true gap may be missed. The edges' error also passes into the formation energies of charged states, and of those with a shallow or localised carrier.", "The chemical potentials rest on energies at 0 K in r²SCAN, by our DFT code, of the elements, the host and any competing phases, each relaxed within its symmetry and searched for lower magnetic states in small cells. Those phases were picked from lists of known and predicted crystals by earlier calculations and learned potentials' estimates, so one may have been missed. Unmeasured cells that seem to be only the host with a little of the guest weren't counted."], "on HSE06": ["Our DFT code then relaxed the perfect cell and four of the defect's structures in HSE06, on the same lattice. The perfect cell's atoms hardly moved. The valence-band top and the gap of 5.77 eV are HSE06's by our DFT code for the crystal's own cell, whose atoms were relaxed likewise, but on a k-mesh and with its symmetry kept. That hardly changed the gap.", "At each structure's end our DFT code searched for a lower electronic state, with the net spin free. The atoms were held in that search, so it can miss a state that is lower only once they have moved. At a charge of +1 the state that counts is that search's, with opposed moments and no net spin, and lies 0.67 eV below the state with no net spin from which the search began, which is part of its gain on relaxing.", "With r²SCAN, VASP also relaxed the states that are stable or nearly so in a larger supercell, of 168 atoms whose images lie 13.2 Å apart, and corrected them likewise. That changed their energies by −0.02 eV at 0 and −0.01 eV at −1. HSE06 wasn't run in that cell, and its energies at those charges are given the same changes. Any other charge takes the change of the nearest one that was repeated without a trapped carrier. Where its own hole is spread and not trapped, that state takes the change of the one without it.", "As the Fermi level rises through the gap, the defect's charge goes from 0 to −1. (0/−1) lies 0.61 eV above the valence-band top and 5.16 eV below the conduction-band bottom. No positive state was found to be stable in the gap (though the crossing (+1/0) lies only 0.12 eV inside the valence band).", "Counting from the valence-band top, the study from r²SCAN's energies, in the same gap, has (0/−1) at 0.87 eV.", "At a charge of −1, it has 4 N at 1.83 Å, where Si had 4 N at 1.73 Å. At a charge of 0, with one unpaired electron and 58% of the atoms' spin on one N, it has 4 N at 1.81 to 1.90 Å, where Si had 4 N at 1.73 Å.", "The defect's own relaxation in HSE06 gained 0.69 eV at +1, 0.04 eV at 0 and 0.00 eV at −1.", "At a charge of 0 the defect can capture an electron from the conduction-band bottom, which frees 5.16 eV. The atoms then move, by 1.0 amu^½ Å in mass-weighted distance, and give 0.87 eV to phonons, so the emission peaks at 4.28 eV. Of that relaxation, 0.24 eV is the correction for the cell's size, mostly for the ions' polarisation beyond it. The motion and its forces are only those within the cell. By the forces that set off that motion, the phonons' mean energy is 90 meV, and so the Huang–Rhys factor is 9.7. That makes the band 0.66 eV wide at half its height in the cold, and 0.68 eV at 300 K. The two states' parabolas cross 5.3 eV up, which is the classical barrier to capture without light. Any error in HSE06's gap passes into these energies. Stiff modes rule the phonons' mean energy, so the Huang–Rhys factor is a lower bound. This hybrid's light, as it's calculated here, wasn't checked against measurement.", "HSE06 often makes so wide a gap too narrow, by a few tenths of an eV or, in the widest, by over 2 eV, so levels may lie further from one edge or both than is given, and one just inside the true gap may be missed.", "The search can miss holes that are trapped on separate anions, and the hybrid was given a further start for them only where its notes say so, on one choice of atoms. So a state with several holes may lie lower than any here, by some tenths of an eV or more, which would move or add levels on the valence band's side."], "on DD-RSH-CAM": ["Our DFT code then relaxed the perfect cell and four of the defect's structures in DD-RSH-CAM, on the same lattice. The perfect cell's atoms moved by up to 0.01 Å, which gained 0.00 eV, and the defect's structures were given the same moves beforehand. The valence-band top and the gap of 6.87 eV are DD-RSH-CAM's by our DFT code for the crystal's own cell, whose atoms were relaxed likewise, but on a k-mesh and with its symmetry kept. That hardly changed the gap. DD-RSH-CAM's share of exact exchange falls from 100% at short range to 25% at long range, which is the inverse of the crystal's electronic permittivity, and is half way between at 0.3 Å.", "A charge of +1 isn't counted, since its last carriers may belong to the host, and stay near the defect only in so small a cell. But it may be a real state of the defect.", "At each structure's end our DFT code searched for a lower electronic state, with the net spin free. The atoms were held in that search, so it can miss a state that is lower only once they have moved. At a charge of +1 the state that counts is that search's, with opposed moments and no net spin, and lies 0.87 eV below the state with no net spin from which the search began, which is part of its gain on relaxing.", "With r²SCAN, VASP also relaxed the states that are stable or nearly so in a larger supercell, of 168 atoms whose images lie 13.2 Å apart, and corrected them likewise. That changed their energies by −0.02 eV at 0 and −0.01 eV at −1. DD-RSH-CAM wasn't run in that cell, and its energies at those charges are given the same changes. Any other charge takes the change of the nearest one that was repeated without a trapped carrier. Where its own hole is spread and not trapped, that state takes the change of the one without it.", "As the Fermi level rises through the gap, the defect's charge seems to go from +1 to 0, then −1. (+1/0) isn't settled, and came out 0.17 eV above the valence-band top and 6.70 eV below the conduction-band bottom. (0/−1) lies 1.32 eV above the valence-band top and 5.55 eV below the conduction-band bottom.", "Counting from the valence-band top, the study from r²SCAN's energies, in HSE06's gap of 5.8 eV, has (0/−1) at 0.87 eV. That puts (0/−1) 4.89 eV below HSE06's conduction-band bottom.", "At a charge of −1, it has 4 N at 1.83 Å, where Si had 4 N at 1.73 Å. At a charge of 0, with one unpaired electron and 67% of the atoms' spin on one N, it has 4 N at 1.81 to 1.92 Å, where Si had 4 N at 1.73 Å. At a charge of +1, it has 4 N at 1.80 to 1.93 Å, where Si had 4 N at 1.73 Å.", "The defect's own relaxation in DD-RSH-CAM gained 1.02 eV at +1, 0.08 eV at 0 and 0.01 eV at −1.", "At a charge of 0 the defect can capture an electron from the conduction-band bottom, which frees 5.55 eV. The atoms then move, by 1.2 amu^½ Å in mass-weighted distance, and give 1.03 eV to phonons, so the emission peaks at 4.52 eV. Of that relaxation, 0.24 eV is the correction for the cell's size, mostly for the ions' polarisation beyond it. The motion and its forces are only those within the cell. By the forces that set off that motion, the phonons' mean energy is 87 meV, and so the Huang–Rhys factor is 12. That makes the band 0.71 eV wide at half its height in the cold, and 0.73 eV at 300 K. The two states' parabolas cross 5.0 eV up, which is the classical barrier to capture without light. Any error in DD-RSH-CAM's gap passes into these energies. Stiff modes rule the phonons' mean energy, so the Huang–Rhys factor is a lower bound. This hybrid's light, as it's calculated here, wasn't checked against measurement.", "The search can miss holes that are trapped on separate anions, and the hybrid was given a further start for them only where its notes say so, on one choice of atoms. So a state with several holes may lie lower than any here, by some tenths of an eV or more, which would move or add levels on the valence band's side.", "This Al has no valence electron left to give once the defect's charge is −1, so at +1 the further holes are on the host's atoms."]}, "run_times": ["HSE06 single point, with a search for lower states, in our DFT code (84 atoms): 217 s on 8 vCPUs (AMD EPYC).", "HSE06 relaxation, with a search for lower states, in our DFT code (84 atoms): 79 s on 8 vCPUs (AMD EPYC).", "HSE06 band edges of the host in our DFT code (14 atoms): 9 s on 16 vCPUs (AMD EPYC).", "HSE06 relaxation of the host's own cell in our DFT code (14 atoms): 15 s on 8 vCPUs (AMD EPYC).", "HSE06 band edges of the host in our DFT code (14 atoms): 36 s on 8 vCPUs (Intel Xeon).", "HSE06 relaxation, with a search for lower states, in our DFT code, 3 runs (84 atoms): 17 to 34 s each on one H200.", "HSE06 relaxation, with a search for lower states, in our DFT code (84 atoms): 22 s on one H100.", "DD-RSH-CAM single point, with a search for lower states, in our DFT code (84 atoms): 264 s on 8 vCPUs (AMD EPYC).", "DD-RSH-CAM relaxation, with a search for lower states, in our DFT code (84 atoms): 142 s on 8 vCPUs (AMD EPYC).", "DD-RSH-CAM band edges of the host in our DFT code (14 atoms): 12 s on 16 vCPUs (AMD EPYC).", "DD-RSH-CAM relaxation of the host's own cell in our DFT code (14 atoms): 55 s on 8 vCPUs (Intel Xeon).", "DD-RSH-CAM band edges of the host in our DFT code (14 atoms): 49 s on 8 vCPUs (Intel Xeon).", "DD-RSH-CAM relaxation, with a search for lower states, in our DFT code (84 atoms): 45 s on one H100.", "DD-RSH-CAM relaxation, with a search for lower states, in our DFT code, 3 runs (84 atoms): 24 to 31 s each on one H200.", "HSE06 single point, with a search for lower states, in our DFT code (84 atoms): 13 s on one H100.", "DD-RSH-CAM single point, with a search for lower states, in our DFT code (84 atoms): 14 s on one H200.", "HSE06 single point of a reference in our DFT code, 2 runs (1 to 2 atoms): 12 to 13 s each on 8 vCPUs (AMD EPYC).", "r²SCAN single point, with a search for lower states, in our DFT code, 3 runs (84 atoms): 31 to 74 s each on 8 vCPUs (AMD EPYC).", "r²SCAN single point of a reference in our DFT code, 2 runs (1 to 2 atoms): 3 s each on 8 vCPUs (AMD EPYC).", "G₀W₀ of the host in our DFT code (14 atoms): 8 s on 16 vCPUs (AMD EPYC).", "G₀W₀ of a doped supercell in our DFT code (84 atoms): 60 s on 16 vCPUs (AMD EPYC)."]}